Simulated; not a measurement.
{"formula": "BaHf2CuAs4", "space_group": "Cmcm", "property": "plasma frequency and Fermi velocity", "method": {"name": "r²SCAN", "program": "The DFT code and BoltzTraP2 26.3.1", "known_error": "In our tests on 28 metals, its plasma frequencies missed the measured ones by 13% in the median and were mostly too high, most of all in the magnets Fe and FeSn, at 1.7 and 2.6 times the measured."}, "notes": ["BoltzTraP2 interpolated the bands from 714 irreducible k-points. The sums over the Fermi surface are at 300 K, without spin–orbit coupling. The plasma frequency is Drude's, unscreened. All electrons are taken to have one mean free path λ, which isn't calculated. Correlations that make electrons heavier are left out."], "values": {"plasma_frequency_eV": 2.66, "rms_fermi_velocity_1e5_m_per_s": 4.47, "resistivity_times_mean_free_path_1e-16_ohm_m2": 33.7, "lowest_plasma_frequency_eV": 1.94, "highest_plasma_frequency_eV": 3.19, "resistivity_times_mean_free_path_along_best_axis_1e-16_ohm_m2": 22.8, "resistivity_times_mean_free_path_along_worst_axis_1e-16_ohm_m2": 63.7}, "structure": {"cell": {"a": 3.948, "b": 13.672, "c": 13.532}, "sites": [["Ba", "4c", 0, 0.1158, 0.25], ["Hf", "8f", 0, 0.3727, 0.0622], ["Cu", "4c", 0, 0.8398, 0.25], ["As", "4a", 0, 0, 0], ["As", "4c", 0, 0.4348, 0.25], ["As", "8f", 0, 0.2577, 0.6038]], "relaxed_in": "r²SCAN", "starting_structure": "a calculated one from the Alexandria database"}, "ground_state": {"method": "r²SCAN", "program": "dft", "energy_above_hull_meV_per_atom": 4, "magnetic_order": "none"}, "notes_on_the_results": {"notes": ["The plasma frequency is 3.19 eV along a, 2.71 along c and 1.94 along b, with a root mean square of 2.66. On their own k-mesh, these sums have 0.31 states per eV and atom at the Fermi level.", "The resistivity times λ is 22.8 × 10⁻¹⁶ Ω m² along a, 34.0 along c and 63.7 along b, with a harmonic mean of 33.7."]}, "run_times": {"this_property": ["r²SCAN single point with band energies, 7 runs (16 atoms, 180 k-points): from 10 s (bands at 50 k-points) to 1.9 min (bands at 320 k-points) on 16 vCPUs, summing to 7.8 min.", "BoltzTraP2, band interpolation and Boltzmann transport, 4 runs (16 atoms): from 3 s (6 bands, 50 irreducible k-points) to 4 s (7 bands, 714 irreducible k-points) on 4 vCPUs (Intel Xeon), summing to 14 s.", "Together these used 2.1 vCPU-hours."]}}